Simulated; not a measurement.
{"formula": "TlLaP2Se6", "space_group": "P2_1/c", "property": "electric field gradients and quadrupole couplings", "method": {"name": "r²SCAN+rVV10", "program": "dft", "known_error": "In our tests on 74 crystals, 83 quadrupole couplings of various elements lay typically 10% from the measured ones, and within 25% four times in five, though small ones can be far off."}, "notes": ["The gradients are for atoms at rest. Vzz is the tensor's principal value of largest size. A coupling is the size of eQVzz/h, for the isotope's tabulated quadrupole moment Q (Stone, IAEA, INDC(NDS)-0833, 2021). A site's number counts its element's sites in the structure's order.", "Spin–orbit coupling is left out, which can move the gradients at and beside Tl. In our tests it moved some heavy elements' by next to nothing, and Bi's in Bi₂Se₃ by over half.", "We haven't compared a gradient at Tl with measurement, so the known error doesn't cover it.", "The remaining notes are on the crystal's structure and ground state.", "The gap in r²SCAN+rVV10 is typically 20 to 30% too narrow, by our tests."], "caution": "Some of these results are doubtful; see the notes after them.", "structure": {"cell": {"a": 12.327, "b": 7.774, "c": 11.921, "beta": 110.02}, "sites": [["Tl", "4e", 0.1302, 0.0924, 0.3759], ["La", "4e", 0.3479, 0.6042, 0.5944], ["P", "4e", 0.2047, 0.6177, 0.265], ["P", "4e", 0.3198, 0.0988, 0.7526], ["Se", "4e", 0.1037, 0.5181, 0.3673], ["Se", "4e", 0.1219, 0.7091, 0.082], ["Se", "4e", 0.2064, 0.2101, 0.1372], ["Se", "4e", 0.3271, 0.6863, 0.8638], ["Se", "4e", 0.4071, 0.1945, 0.935], ["Se", "4e", 0.4452, 0.5219, 0.1816]], "relaxed_in": "r²SCAN+rVV10", "starting_structure": "a calculated one from the Materials Project"}, "values": {"sites": {"Tl": {"Vzz_1e21_V_per_m2": 6.25, "asymmetry": 0.4}, "La": {"Vzz_1e21_V_per_m2": 3.01, "asymmetry": 0.69, "Vzz_axis": "at 73° to its shortest bond (to Se)", "isotope": "139La", "quadrupole_coupling_size_MHz": 15.0, "highest_NQR_line_MHz": 3.06}, "P1": {"Vzz_1e21_V_per_m2": -0.67, "asymmetry": 0.92}, "P2": {"Vzz_1e21_V_per_m2": -0.93, "asymmetry": 0.12}, "Se1": {"Vzz_1e21_V_per_m2": 41.7, "asymmetry": 0.18}, "Se2": {"Vzz_1e21_V_per_m2": 45.0, "asymmetry": 0.15}, "Se3": {"Vzz_1e21_V_per_m2": 44.8, "asymmetry": 0.1}, "Se4": {"Vzz_1e21_V_per_m2": 40.9, "asymmetry": 0.17}, "Se5": {"Vzz_1e21_V_per_m2": 43.8, "asymmetry": 0.22}, "Se6": {"Vzz_1e21_V_per_m2": 44.6, "asymmetry": 0.25}}}, "ground_state": {"method": "r²SCAN+rVV10", "program": "dft", "energy_above_hull_meV_per_atom": 0, "magnetic_order": "none"}, "notes_on_the_results": {"notes": ["Where the asymmetry is near 1, Vzz's sign and axis say little.", "The remaining notes are on the crystal's structure and ground state.", "Learned potentials relaxed some other structures of this formula and put them higher, and DFT didn't calculate them, so one may still be lower."]}, "run_times": {"this_property": ["r²SCAN+rVV10 single point with electric field gradients (40 atoms, 36 k-points): 87 s on 16 vCPUs (Intel Xeon)."]}}